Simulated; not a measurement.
{"formula": "VAs3O9", "space_group": "Cc", "property": "spontaneous polarisation and its reversal", "method": {"name": "r²SCAN+U (U = 1 eV on V), by the Berry phase along a path from a relaxed non-polar structure, at 0 K", "program": "The DFT code, with our own scripts for that structure, the path, the branch and the barrier", "known_error": "In our tests on 22 ferroelectric phases, the polarisation at 0 K was typically 28% from the one measured at finite temperature and usually too high, by half or more in all five with barriers under 5 meV per atom. At worst it was 6.6 times the measured one in SrBi₂Ta₂O₉ and 3.5 times in Sn₂P₂S₆, or 1.9 and 2.3 times other published values, which we took up only after seeing those misses. No measurement tests the barrier or the field."}, "notes": ["The polarisation is the change from the reference, a non-polar structure halfway to the reversed crystal, on the one branch that the Berry phase follows over 7 points of a path from there to the crystal, which are interpolated and not relaxed. It is the charge that this route carries, and one that moves other atoms, or turns whole molecules, can give another size or the opposite sign.", "The components add as vectors along the cell's oblique axes, and so aren't projections.", "The reference is the top of the path. Another route could be easier.", "References were sought only in the crystal's primitive cell. An antipolar order that needs a larger cell wasn't tried, and could lie far lower, even below the crystal.", "The remaining notes are on the crystal's structure and ground state.", "In our tests on oxides, the gap in r²SCAN with a U missed measured ones by 0.5 eV on average, and was about as often too wide as too narrow.", "r²SCAN+U can choose the wrong magnetic order, or give one to a crystal that really has none."], "caution": "Some of these results are doubtful; see the notes after them.", "values": {"spontaneous_polarisation_μC_per_cm2": 0.4, "switching_barrier_upper_bound_meV_per_atom": 12.5, "polar_well_depth_upper_bound_meV_per_atom": null, "ideal_switching_field_upper_bound_MV_per_cm": null, "its_components_along_the_axes_μC_per_cm2": {"a": -0.3, "c": -0.5}, "quanta_between_branches_μC_per_cm2": {"a": 61.4, "c": 44.0}, "shifts_along_the_polarisation_Å": {"V": 0.05, "As1": 0.02, "As2": -0.11, "As3": 0.1, "O1": 0.04, "O2": 0.08, "O3": 0.0, "O4": 0.12, "O5": -0.29, "O6": -0.01, "O7": -0.35, "O8": 0.27, "O9": 0.14}, "reference_band_gap_eV": 1.86, "reference_energy_above_the_crystal_meV_per_atom": null, "reference_structure": {"space_group": "C2/c", "cell": {"a": 13.722, "b": 6.744, "c": 9.858, "beta": 126.82}, "sites": [["V", "4c", 0.25, 0.25, 0], ["As", "4e", 0, 0.4695, 0.25], ["As", "8f", 0.1232, 0.0962, 0.1875], ["O", "4a", 0, 0, 0], ["O", "8f", 0.0631, 0.3271, 0.1765], ["O", "8f", 0.1042, 0.404, 0.9201], ["O", "8f", 0.1454, 0.0244, 0.8496], ["O", "8f", 0.24, 0.1341, 0.1841]]}}, "structure": {"cell": {"a": 13.674, "b": 6.703, "c": 9.807, "beta": 127.45}, "sites": [["V", "4a", 0, 0.2334, 0], ["As", "4a", 0.1306, 0.4193, 0.8174], ["As", "4a", 0.2605, 0.0446, 0.7709], ["As", "4a", 0.3684, 0.3974, 0.6806], ["O", "4a", 0.0184, 0.3356, 0.8185], ["O", "4a", 0.0993, 0.4659, 0.1458], ["O", "4a", 0.1371, 0.0359, 0.0849], ["O", "4a", 0.2215, 0.4155, 0.4867], ["O", "4a", 0.2352, 0.2272, 0.8732], ["O", "4a", 0.35, 0.1132, 0.4276], ["O", "4a", 0.3558, 0.1563, 0.7323], ["O", "4a", 0.3766, 0.4541, 0.3209], ["O", "4a", 0.4851, 0.3945, 0.6724]], "relaxed_in": "r²SCAN+U (U = 1 eV on V)", "starting_structure": "a calculated one from the Alexandria database"}, "ground_state": {"method": "r²SCAN+U", "program": "dft", "energy_above_hull_meV_per_atom": 34, "magnetic_order": "antiferromagnetic"}, "notes_on_the_results": {"notes": ["Those differ slightly, which adds to the error of any difference between the runs, and can by itself fail a check.", "Relaxed with its symmetry held, the reference came out 12.5 meV per atom above the crystal. It is given with its own axes, origin and order of sites.", "The shifts of the crystal's sites run from the reference to the crystal, and are measured from the mean of the O atoms. The largest shift in any direction is 0.67 Å, of O.", "No switching field is given, since the polarisation is under 1 μC/cm².", "The path has a gap at every point that was calculated.", "Another reference, in space group C2/c, lies 211 meV per atom above the crystal. Its unrelaxed path's barrier is 224 meV per atom. By that route the polarisation would be 35.6 μC/cm² along [−0.5 0 −1], since other atoms end in other places, and so more or less charge is carried across the crystal.", "With a U this crystal's electrons have several states, which weren't searched again in the reference. That could therefore lie lower, so its energy, the well's depth and the field aren't given as values. Where a reference slides back into the crystal, it is relaxed again from a symmetric filling of the orbitals, which can leave it tens of meV per atom too high."]}, "run_times": {"this_property": ["r²SCAN+U relaxation, 3 runs (26 atoms, 36 k-points, spin-polarised): from 12 s (2 steps) to 84 s (8 steps) on 16 vCPUs (Intel Xeon), summing to 2.9 min.", "r²SCAN+U single point, 2 runs (26 atoms, spin-polarised): 43 s (120 k-points) and 95 s (108 k-points) on 16 vCPUs (Intel Xeon).", "r²SCAN+U single point with band energies, 4 runs (26 atoms, spin-polarised): from 60 s (120 k-points, bands at 21 k-points) to 2.3 min (108 k-points, bands at 104 k-points) on 16 vCPUs (Intel Xeon), summing to 6.0 min.", "r²SCAN+U single point with Berry-phase polarisation, 15 runs (26 atoms, 4×4×4 k-mesh, spin-polarised): 28 s to 1.7 min each on 16 vCPUs (Intel Xeon), summing to 17 min.", "r²SCAN+U single point with Berry-phase polarisation, 3 runs (26 atoms, 4×4×4 k-mesh, spin-polarised): 4.4 to 9.8 min each on 16 vCPUs (Intel Xeon), summing to 23 min.", "Together these used 14 vCPU-hours."]}}